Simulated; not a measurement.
{"formula": "Zr6MnAu2", "space_group": "P-62m", "property": "Bader charges", "method": {"name": "r²SCAN, with Bader's analysis of the density", "program": "our DFT code", "known_error": "In our tests on over 100 crystals, our DFT code's and VASP's mean charges of an element differed by 0.01 e in the median, and by about 0.3 e at most, in perchlorates, where our DFT code's match a calculation with all the electrons."}, "notes": ["Sites are numbered by element in the order of the structure's list, and are given only where an element's atoms differ by 0.05 e or more.", "A Bader charge is not an oxidation state: in a salt it's usually smaller, and in an alloy it also counts how the atoms share the space.", "Our own script averages the atoms' charges, and gives any maximum of the density on a bond between two like atoms of a non-metal or metalloid to those atoms.", "Electrons between the atoms, as in an electride, count as an atom's unless the density has a maximum there.", "The values leave out spin–orbit coupling.", "The remaining notes are on the crystal's structure and ground state.", "r²SCAN can give a metal moments that are too large, or that the real one lacks, and can choose the wrong order."], "caution": "The crystal's structure or ground state is in some doubt; see the notes after the results.", "structure": {"cell": {"a": 7.83, "c": 3.475}, "sites": [["Zr", "3f", 0.4, 0, 0], ["Zr", "3g", 0.7543, 0, 0.5], ["Mn", "1a", 0, 0, 0], ["Au", "2d", "1/3", "2/3", 0.5]], "relaxed_in": "r²SCAN", "starting_structure": "a calculated one from the Alexandria database"}, "values": {"mean_charges_e": {"Zr": 1.03, "Mn": -1.94, "Au": -2.12}, "charges_of_unlike_sites_e": {"Zr1": 1.19, "Zr2": 0.87}, "mean_basin_volumes_Å3": {"Zr": 17.6, "Mn": 21.7, "Au": 28.7}}, "ground_state": {"method": "r²SCAN", "program": "our DFT code", "energy_above_hull_meV_per_atom": 92, "magnetic_order": "ferrimagnetic", "kind_of_order_is_decided_in_this_method": false}, "notes_on_the_results": {"notes": ["The remaining notes are on the crystal's structure and ground state.", "The magnetic order is undecided, since the lowest states are too close to rank with confidence."]}, "run_times": {"this_property": ["Our DFT code, r²SCAN single point with Bader charges (9 atoms, 672 k-points, spin-polarised): 2.8 min on 4 vCPUs (AMD EPYC)."]}}